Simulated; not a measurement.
{"defect": "Si in place of N", "passivant": "H", "place": "3.4 Å into the GaN from interface 1, the Ga face, (0001), of GaN under Al₂O₃", "stack": "Al₂O₃ on GaN(0001)", "series": ["H beside an impurity on one N site of GaN (at N93) in a stack of Al₂O₃ on GaN(0001), by the impurity"], "model": "The clean cell has 285 atoms and is 11.5 × 11.5 Å in the plane. It repeats 13 Å of GaN and 11 Å of amorphous Al₂O₃, with no vacuum. The cell is a periodic stack of 13 Å of GaN(0001), at its own r²SCAN lattice in the plane, and 11 Å of amorphous Al₂O₃, of about 3.2 g/cm³. The channel's two faces have 14 Ga–O, 12 N–Al, 3 N–H and 1 Ga–H bonds. The film has just enough oxygen to close every shell. The learned potentials NEP89 and PET-MAD melted the film and cooled it over about 110 ps, with restraints that kept the faces' chosen bonds, the layers and a small dipole, and hindered its crystallising. It was chosen from several such quenches for a clean gap and a weak field in the channel, in r²SCAN. r²SCAN made and undid 24 defects in it, to let it settle, and relaxed its atoms and its period. A real interface has many local structures, and this is only one model. The disorder of so small a cell leaves a built-in field of about 0.9 V/nm in the film, in HSE06, which shifts its levels with depth. The Al₂O₃ has partly ordered, following the crystal, with its O in five planes, so it is no true glass, though its band edges are taken as the glass's.", "method": "Plane-wave PAW DFT in our DFT code, with waves that fade out about a cutoff of 510 eV and end at 561, the one k-point (¼, ¼, ¼) and 0.01 eV of Gaussian smearing. The meta-GGA r²SCAN and the screened hybrid HSE06 each relaxed all the atoms, at a fixed lattice. The learned potential PET-MAD, which knows no charge, relaxed 52 starts of the bare defect and 86 with the passivant, and proposed their forms. Rough neutral single points, and then the relaxed states' orbitals, suggested which charges could be stable with the Fermi level between about -0.3 and 3.5 eV on HSE06's scale below. No charge past ±4 was tried, nor past ±2 in a cell that differs from the clean one only by an O atom or an added H. This case is an exception, as its search went on to +6. r²SCAN relaxed the likeliest forms, and any that were built by rule, with the charge +5, +4, +3, +2, +1, 0 or −1 when bare and +6, +5, +4, +3, +2, +1, 0, −1 or −2 with the passivant. In each charge that the bare defect or the passivated one held, it also relaxed any new form among the lowest two that another learned potential found from those forms and 32 or more distortions. For the bare and the passivated defect that search had two rounds, whose starts and forms are counted together, repeats included. The second had more and other distortions, and handed up to twice as many forms to r²SCAN. Since the first binding energies suggested that the two cells had settled differently, each was then also started from the other's stable states, with the passivant taken out or put in as ions. In the end, in the model of the images, one Gaussian and its dipole were replaced, unless that gave a lower energy, by three Gaussian charges of either sign, at the defect's centre and 4 Å above and below it, which add up to its own and are fitted to the far atoms' potential. The forms were then ranked again. HSE06 relaxed the lowest of them, and further starts. Each charge's lowest state was then solved again with a free spin and a search for lower electronic states. A charge counts only if it stays at the defect, and its periodic images are removed by this study's own solution of Komsa and Pasquarello's model for layered dielectrics. The single points are only of the charges that HSE06 holds. So small a cell can't show a shallow level. A layer's band edges are calculated apart, in the same functional on a k-mesh, and lined up by the potential at its inner atoms. They are the bulk material's, and lack a thin layer's confinement, though a monolayer's are those of the lone sheet. A crystal's have r²SCAN's shift from spin–orbit coupling, which nothing else has, and a glass's lie in the tails of its bands. No energy has vibrations or temperature.", "known_errors": "Against 10 measured activation energies of H₂'s reaction with dangling bonds and of the H's loss, with zero-point terms, HSE06 was 0.35 eV off on average (16% of their size). That missed our marks, but beat predicting no change between like cases. The others' mean misses were: HISS 0.36 eV (17%), r²SCAN 0.39 eV (18%). At the Si and Ge of a channel, its barriers counted from H₂ in the gas were on average 0.33 eV too low (21%), and its energies to free an H atom 0.48 eV too high (18%). Some of the measured barriers count from H₂ dissolved in the oxide, which could move that first error by 0.1 eV (6%) either way. Those are all in Si, SiGe, SiC or SiO₂, and no other material's, passivant's or step's energy was checked. r²SCAN's anharmonic X–H stretches were on average 2.6% from 12 measured ones, some of them on free surfaces. That failed our check, as it did no better between like cases than predicting no change. Against 10 measured levels of dangling bonds at Si and SiC under SiO₂, HSE06 was 0.58 eV off on average (28% of the gap). That failed our check, as it did no better between like cases than predicting no change. On Si its +1/0 levels were on average 0.31 eV too low (28%), and its 0/−1 levels 0.13 eV too high (12%). On SiC those of a C adatom over a second-layer C, which may not be the measured centre, were 2.01 eV too high (62%). On the hollow site, which was tried afterwards, its +1/0 level was 0.43 eV too low (13%), and its 0/−1 level 0.92 eV too high (28%). Against 46 measured levels of main-group defects in bulk crystals, placed in the middle of such stacks' channels, HSE06 gave a value for 43, and was 0.13 eV off on average (7% of the gap). That missed our marks, but beat predicting no change between like cases. Against 24 measured levels of transition metals placed likewise, HSE06 was 0.18 eV off on average (13% of the gap). That passed our check. Against 9 measured levels in insulators, which are less surely assigned, HSE06 gave a value for 7, and was 0.54 eV off on average (8% of the insulator's calculated gap), mostly too low. That missed our marks, but beat predicting no change between like cases. Against 36 measured valence offsets at insulators, HSE06 was 0.73 eV off on average (36% of their size), mostly too low. That missed our marks, but beat predicting no change between like cases. HSE06's isotropic hyperfine couplings were a median of 22% from 9 measured ones. That missed our marks, but beat predicting no change between like cases. This stack's HSE06 barrier for holes from GaN into amorphous Al₂O₃, at its (0001) face, is 0.65 eV (60%) under the median of 5 laboratories' measurements, which span 1.4 eV. This stack's HSE06 barrier for holes from GaN into amorphous Al₂O₃, at its (000-1) face, is 0.56 eV (28%) under one laboratory's measurement. This stack's HSE06 barrier for electrons from GaN into amorphous Al₂O₃, at its (0001) face, is 0.40 eV (18%) under one laboratory's measurement. A 4×4 k-mesh moved r²SCAN's formation energies of seven defects by up to 0.03 eV (about 1%) in a stack on Si that is 12 Å wide, and a Si vacancy's by 0.18 eV (about 5%) in one of 11 Å. The search for forms had one round unless the method says two, and it can miss a lower one, above all in a glass. After one round, a harder search put some charge over 0.1 eV lower in r²SCAN in 18 of 70 random defects, by 0.55 eV on average (19% of those formation energies) and up to 1.3. After two, a third round did so in 8 of 50 others, by 0.47 eV on average (23% of those formation energies) and up to 1.0. A state with fewer than two unpaired electrons had our DFT code's light search for lower electronic states, and its standard one lowered none of 180 such states. In 139 defects, VASP's r²SCAN levels on the same structures differed by 0.02 eV on average (0.8% of the first layer's HSE06 gap). In 73 cases drawn at random, a wider search from another seed found a passivated form over 0.1 eV lower in r²SCAN for 21, by up to 3.44 eV (74% of its binding energy). In 69 cases, VASP's r²SCAN binding energy on the same structures differed by 0.03 eV on average (0.5%).", "notes": ["In HSE06's charge +6, +5, +4, +3, +2 and +1 the passivant isn't bonded to Si286, as it is in the rest. A level between the two sorts moves the passivant, which may have a barrier.", "The lone interstitial: In HSE06's charge +1 it brings the new bonds N14–Ga59 and N74–H286. In HSE06's charge −1 it brings the new bonds Ga46–H286, Ga48–H286 and Ga58–H286.", "Bare: In HSE06 these atoms have left their sites in the clean stack, by up to 3.9 Å: in charge +5, +4 and +3, Si286 and Ga149; in charge +2, +1 and 0, Si286 and Ga118. The energies and levels of such a charge include that rearrangement.", "Bare: In charge +3 the atoms ended in different forms in HSE06 and r²SCAN, so part of their difference is one of structure.", "Bare: In charge +5 it lies 1.9 Å into the GaN from interface 1, the Ga face, (0001), of GaN under Al₂O₃.", "Bare: In charge +4 it lies 1.9 Å into the GaN from interface 1, the Ga face, (0001), of GaN under Al₂O₃.", "Bare: In charge +3 it lies 1.9 Å into the GaN from interface 1, the Ga face, (0001), of GaN under Al₂O₃.", "With the passivant: In HSE06 these atoms have left their sites in the clean stack, by up to 3.9 Å: in charge +6, Si286 and Ga149; in charge +5, +4, +3, +2 and +1, Si286 and Ga118. The energies and levels of such a charge include that rearrangement.", "With the passivant: In charge +5 the atoms ended in different forms in HSE06 and r²SCAN, so part of their difference is one of structure.", "With the passivant: In charge +6 it lies 0.4 Å into the GaN from interface 1, the Ga face, (0001), of GaN under Al₂O₃.", "With the passivant: In charge +1 it lies 2.3 Å into the GaN from interface 1, the Ga face, (0001), of GaN under Al₂O₃.", "With the passivant: In charge −1 it lies 4.6 Å into the GaN from interface 1, the Ga face, (0001), of GaN under Al₂O₃.", "With the passivant: At a level outside the gap of GaN, one of the two charges would in time give its carrier to those bands. It stays at the defect here, since this thin cell's gap is wider or its own atoms hold it."], "conventions": "Edges, levels and orbitals count from each functional's own valence edge of GaN, where that layer comes nearest to the bare defect, though a lone interstitial inside that layer counts from the edge at its own place. A built-in field makes that edge vary with depth, which moves any energy that changes the charge. A binding energy is what it takes to remove the passivant, and a reaction energy is negative where passivation gives energy off. An energy at an edge or at mid-gap has the Fermi level there in GaN, and each defect in its lowest held charge. Atoms keep their numbers in the clean stack, added ones follow those, and z runs across the layers. Each near atom is at its periodic image nearest the defect, so a bond may cross the cell's edge. An IAO charge is an atom's charge in our DFT code's intrinsic atomic orbitals.", "band_edges_eV": {"HSE06": {"GaN": {"valence": 0.0, "conduction": 3.21}, "amorphous Al₂O₃": {"valence": -0.39, "conduction": 5.04}}, "HISS": {"GaN": {"valence": 0.0, "conduction": 4.06}, "amorphous Al₂O₃": {"valence": -0.64, "conduction": 5.87}}, "TASK": {"GaN": {"valence": 0.0, "conduction": 3.11}, "amorphous Al₂O₃": {"valence": -0.24, "conduction": 5.88}}, "r²SCAN": {"GaN": {"valence": 0.0, "conduction": 2.36}, "amorphous Al₂O₃": {"valence": -0.13, "conduction": 4.24}}, "G₀W₀ from HSE06, in the bulk crystal, on HSE06's scale, with no like correction to the defect's levels": {"known_error": "G₀W₀'s edges aren't shown to be better than the hybrids'. It has no vertex terms or vibrations, its gap of Si is 1.41 eV, or 26% over the 1.12 measured at room temperature, and a start from r²SCAN made seven crystals' gaps 6 to 15% narrower.", "GaN": {"valence": -0.8, "conduction": 3.11}}}, "binding_energy_eV": {"against a free H atom": {"with both in charge +5": {"HSE06": -0.17, "HISS": -0.12, "r²SCAN": 0.2}, "with both in charge +4": {"HSE06": 0.79, "HISS": 0.96, "r²SCAN": 1.0}, "with both in charge +3": {"HSE06": 1.53, "HISS": 1.72, "r²SCAN": 1.66}, "with both in charge +2": {"HSE06": 1.48, "HISS": 1.65, "r²SCAN": 1.49}, "with both in charge +1": {"HSE06": 1.39, "HISS": 1.47, "r²SCAN": 1.42}, "with both in charge 0": {"HSE06": 2.09, "HISS": 2.12, "r²SCAN": 2.02}, "with both in charge −1": {"HSE06": 0.21, "HISS": 0.08, "r²SCAN": 0.35}, "at the valence edge": {"HSE06": 2.83, "HISS": 3.29, "r²SCAN": 2.24}, "at mid-gap": {"HSE06": 1.76, "HISS": 1.81, "r²SCAN": 1.81}, "at the conduction edge": {"HSE06": 0.81, "HISS": 0.34, "r²SCAN": 1.17}}, "against interstitial H, as found at one place 5.1 Å into the GaN": {"at mid-gap, where HSE06 gives that the charge +1": {"HSE06": 0.31, "r²SCAN": 0.47}, "at the conduction edge, where HSE06 gives that the charge −1": {"HSE06": 0.27, "r²SCAN": 0.78}}}, "reaction_energy_at_mid-gap_eV": {"exchanging atoms with H₂ molecules": {"HSE06": 0.5, "HISS": 0.46, "r²SCAN": 0.53}}, "effect on the gap of GaN": {"bare, it has a deep level in the gap; with the passivant, it has a deep level in the gap": ["HSE06", "HISS", "TASK", "r²SCAN"]}, "lowest_held_charges_as_the_Fermi_level_rises_through_that_gap": {"bare": {"HSE06": ["+5", "+2", "+1", "−1"], "HISS": ["+5", "+1", "−1"], "TASK": ["+5", "+2", "+1", "0", "−1"], "r²SCAN": ["+5", "+2", "+1", "0", "−1"]}, "passivated": {"HSE06": ["+6", "+2", "0"], "HISS": ["+6", "+2", "0"], "TASK": ["+6", "+2", "+1", "0"], "r²SCAN": ["+6", "+2", "+1", "0"]}}, "charge_transition_levels_eV": {"bare": {"+5/+4, which are never the lowest together in HSE06": {"HSE06": 1.2, "HISS": 1.66, "TASK": 0.84, "r²SCAN": 0.58}, "+5/+2": {"HSE06": 1.16, "HISS": 1.56, "TASK": 0.5, "r²SCAN": 0.44}, "+4/+3, which are never the lowest together in HSE06": {"HSE06": 1.41, "HISS": 1.89, "TASK": 1.03, "r²SCAN": 0.53}, "+3/+2, which are never the lowest together in HSE06": {"HSE06": 0.88, "HISS": 1.12, "TASK": -0.37, "r²SCAN": 0.22}, "+2/+1": {"HSE06": 1.25, "HISS": 1.53, "TASK": 0.79, "r²SCAN": 0.7}, "+1/0, which are never the lowest together in HSE06": {"HSE06": 1.94, "HISS": 2.35, "TASK": 1.55, "r²SCAN": 1.39}, "+1/−1": {"HSE06": 1.93, "HISS": 2.31, "TASK": 1.61, "r²SCAN": 1.45}, "0/−1, which are never the lowest together in HSE06": {"HSE06": 1.93, "HISS": 2.27, "TASK": 1.67, "r²SCAN": 1.51}}, "passivated": {"+6/+5, which are never the lowest together in HSE06": {"HSE06": 2.99, "HISS": 3.41, "TASK": 2.05, "r²SCAN": 2.04}, "+6/+2": {"HSE06": 1.21, "HISS": 1.58, "TASK": 0.58, "r²SCAN": 0.52}, "+5/+4, which are never the lowest together in HSE06": {"HSE06": 0.24, "HISS": 0.58, "TASK": -0.22, "r²SCAN": -0.22}, "+4/+3, which are never the lowest together in HSE06": {"HSE06": 0.68, "HISS": 1.12, "TASK": 0.01, "r²SCAN": -0.13}, "+3/+2, which are never the lowest together in HSE06": {"HSE06": 0.93, "HISS": 1.19, "TASK": 0.5, "r²SCAN": 0.4}, "+2/+1, which are never the lowest together in HSE06": {"HSE06": 1.34, "HISS": 1.7, "TASK": 0.81, "r²SCAN": 0.77}, "+2/0": {"HSE06": 1.29, "HISS": 1.7, "TASK": 0.85, "r²SCAN": 0.78}, "+1/0, which are never the lowest together in HSE06": {"HSE06": 1.23, "HISS": 1.69, "TASK": 0.89, "r²SCAN": 0.8}, "0/−1": {"HSE06": 3.81, "HISS": 4.31, "TASK": 3.51, "r²SCAN": 3.18}}}, "agreement_of_the_functionals": {"spread_of_the_binding_energy_at_mid-gap": "0.05 eV, or 3% of HSE06's binding energy", "all_give_the_reaction_with_the_elements_one_sign": true}, "bare_at_mid-gap_in_HSE06": [{"charge": "+1", "net_spin_moment_mu_B": 2, "atoms": [{"atom": "Si286", "bonds_angstrom": {"N104": 1.782, "N103": 1.792, "N133": 1.795, "Ga118": 2.202}, "bond_angles_degrees": [101.4, 102.2, 108.0, 114.0, 114.2, 115.0], "iao_charge": 1.14}, {"atom": "Ga118", "bonds_angstrom": {"Si286": 2.202, "Ga78": 2.316, "Ga108": 2.324, "Ga109": 2.328}, "bond_angles_degrees": [104.9, 105.3, 106.7, 111.7, 112.1, 115.5], "iao_charge": -0.37, "iao_charge_in_the_clean_stack": 0.85}, {"atom": "N103", "bonds_angstrom": {"Si286": 1.792, "Ga115": 1.945, "Ga106": 2.017, "Ga88": 2.041}, "bond_angles_degrees": [106.0, 106.9, 108.0, 108.7, 113.4, 113.7], "iao_charge": -0.88, "iao_charge_in_the_clean_stack": -0.85}, {"atom": "N104", "bonds_angstrom": {"Si286": 1.782, "Ga116": 1.947, "Ga119": 2.012, "Ga89": 2.03}, "bond_angles_degrees": [104.7, 107.3, 109.7, 109.7, 111.1, 114.4], "iao_charge": -0.88, "iao_charge_in_the_clean_stack": -0.85}, {"atom": "N133", "bonds_angstrom": {"Si286": 1.795, "Ga148": 1.971, "Ga149": 2.004, "Ga138": 2.03}, "bond_angles_degrees": [104.6, 108.3, 108.8, 110.8, 112.0, 112.1], "iao_charge": -0.89, "iao_charge_in_the_clean_stack": -0.85}], "new_bonds_angstrom": {"Ga78–Ga118": 2.32, "N103–Si286": 1.79, "N104–Si286": 1.78, "Ga108–Ga118": 2.32, "Ga109–Ga118": 2.33, "Ga118–Si286": 2.2, "N133–Si286": 1.8}, "broken_bonds_angstrom": {"N103–Ga118": 3.1, "N104–Ga118": 3.11, "Ga118–N133": 3.24}, "largest_move_of_a_host_atom_angstrom": {"within 5 Å": 1.89, "beyond": 0.11}, "hirshfeld_spins": {"Ga118": 0.6, "Ga109": 0.19, "Ga108": 0.19, "Ga78": 0.15}, "hyperfine_couplings_MHz": [{"atom": "Ga109", "isotope": "Ga-69", "isotropic": 222.7, "principal_values": [186.5, 187.1, 294.6]}, {"atom": "Ga108", "isotope": "Ga-69", "isotropic": 215.5, "principal_values": [180.3, 180.9, 285.2]}, {"atom": "Ga118", "isotope": "Ga-69", "isotropic": -43.7, "principal_values": [-188.3, 27.5, 29.8]}, {"atom": "Ga78", "isotope": "Ga-69", "isotropic": 118.0, "principal_values": [90.3, 92.1, 171.6]}], "localised_orbitals": [{"eV": 0.42, "spin": "up", "filling": 1.0, "share_on_the_near_atoms": 0.66, "largest_shares": {"Ga118": 0.26, "Si286": 0.16, "N133": 0.07, "N103": 0.06}}, {"eV": 0.74, "spin": "down", "filling": 1.0, "share_on_the_near_atoms": 0.65, "largest_shares": {"Ga118": 0.27, "Si286": 0.16, "N133": 0.06, "Ga78": 0.05}}, {"eV": 0.79, "spin": "up", "filling": 1.0, "share_on_the_near_atoms": 0.45, "largest_shares": {"Ga118": 0.29, "Ga78": 0.11, "Ga109": 0.09, "N73": 0.08}}, {"eV": 0.9, "spin": "up", "filling": 1.0, "share_on_the_near_atoms": 0.38, "largest_shares": {"Ga118": 0.3, "Ga108": 0.14, "N92": 0.07, "Ga109": 0.07}}, {"eV": 2.3, "spin": "down", "filling": 0.0, "share_on_the_near_atoms": 0.45, "largest_shares": {"Ga118": 0.29, "Ga78": 0.12, "Ga109": 0.08, "N73": 0.07}}, {"eV": 2.48, "spin": "down", "filling": 0.0, "share_on_the_near_atoms": 0.39, "largest_shares": {"Ga118": 0.3, "Ga108": 0.14, "Ga109": 0.1, "N92": 0.07}}], "included_correction_for_periodic_images_eV": 0.11}], "passivated_in_HSE06": [{"charge": "+6", "net_spin_moment_mu_B": 0, "atoms": [{"atom": "Si286", "bonds_angstrom": {"N133": 1.75, "N131": 1.75, "N134": 1.754, "N104": 1.789}, "bond_angles_degrees": [100.2, 101.3, 110.2, 113.3, 113.7, 117.1], "iao_charge": 1.45}, {"atom": "H287", "bonds_angstrom": {"O164": 0.996}, "iao_charge": 0.4}, {"atom": "Ga89", "bonds_angstrom": {"N71": 1.862, "N74": 1.864, "N73": 1.891}, "bond_angles_degrees": [117.9, 118.4, 121.0], "iao_charge": 0.92, "iao_charge_in_the_clean_stack": 0.86}, {"atom": "N104", "bonds_angstrom": {"Si286": 1.789, "Ga118": 1.963, "Ga119": 1.999, "Ga116": 2.016}, "bond_angles_degrees": [86.8, 87.1, 106.2, 114.6, 116.9, 127.3], "iao_charge": -0.91, "iao_charge_in_the_clean_stack": -0.85}, {"atom": "Ga118", "bonds_angstrom": {"N103": 1.919, "N104": 1.963}, "bond_angles_degrees": [108.4], "iao_charge": 0.53, "iao_charge_in_the_clean_stack": 0.85}, {"atom": "N133", "bonds_angstrom": {"Si286": 1.75, "Ga149": 1.947, "Ga138": 2.059, "Ga148": 2.075}, "bond_angles_degrees": [88.7, 98.8, 104.5, 105.9, 123.2, 125.9], "iao_charge": -0.9, "iao_charge_in_the_clean_stack": -0.85}, {"atom": "N131", "bonds_angstrom": {"Si286": 1.75, "Ga146": 1.999, "Ga145": 1.999, "Ga116": 2.041}, "bond_angles_degrees": [87.1, 102.3, 106.3, 110.9, 120.6, 122.4], "iao_charge": -0.92, "iao_charge_in_the_clean_stack": -0.86}, {"atom": "Ga149", "bonds_angstrom": {"O164": 1.922, "N133": 1.947, "O154": 1.979, "O234": 1.988, "O153": 2.059}, "iao_charge": 1.09, "iao_charge_in_the_clean_stack": 0.94}], "new_bonds_angstrom": {"N104–Si286": 1.79, "N131–Si286": 1.75, "N133–Si286": 1.75, "N134–Si286": 1.75, "Ga149–O153": 2.06, "Ga149–O154": 1.98, "Ga149–O234": 1.99, "O164–H287": 1.0, "O217–Al276": 1.9}, "broken_bonds_angstrom": {"Ga89–N104": 2.86, "Ga118–N133": 3.05, "N131–Ga149": 3.55, "N134–Ga149": 3.14, "O154–Al275": 2.51}, "largest_move_of_a_host_atom_angstrom": {"within 5 Å": 1.9, "beyond": 0.66}, "included_correction_for_periodic_images_eV": 4.22}, {"charge": "+5", "net_spin_moment_mu_B": 1, "atoms": [{"atom": "Si286", "bonds_angstrom": {"N133": 1.705, "N103": 1.739, "N104": 1.767, "Ga118": 2.355}, "bond_angles_degrees": [86.9, 92.3, 111.1, 117.0, 121.6, 121.8], "iao_charge": 1.24}, {"atom": "H287", "bonds_angstrom": {"N104": 1.012}, "iao_charge": 0.28}, {"atom": "Ga118", "bonds_angstrom": {"N73": 1.971, "Si286": 2.355, "Ga109": 2.612, "Ga108": 2.781}, "bond_angles_degrees": [83.8, 93.3, 93.4, 101.8, 129.9, 142.4], "iao_charge": 0.31, "iao_charge_in_the_clean_stack": 0.85}, {"atom": "N13", "bonds_angstrom": {"Ga18": 1.887, "Ga29": 1.893, "Ga28": 1.945, "Ga58": 2.014}, "bond_angles_degrees": [85.9, 90.5, 90.8, 117.2, 119.5, 123.2], "iao_charge": -0.88, "iao_charge_in_the_clean_stack": -0.91}, {"atom": "Al226", "bonds_angstrom": {"O190": 1.744, "O285": 1.767, "O260": 1.788, "O264": 1.851}, "bond_angles_degrees": [84.7, 100.1, 110.9, 112.6, 116.1, 123.8], "iao_charge": 1.34, "iao_charge_in_the_clean_stack": 1.28}, {"atom": "Ga29", "bonds_angstrom": {"N11": 1.871, "N13": 1.893, "N14": 1.896}, "bond_angles_degrees": [115.8, 117.3, 118.7], "iao_charge": 0.9, "iao_charge_in_the_clean_stack": 0.84}, {"atom": "N44", "bonds_angstrom": {"Ga58": 1.906, "Ga59": 1.974, "Ga56": 1.981, "Ga89": 2.071}, "bond_angles_degrees": [83.3, 84.1, 101.4, 118.8, 119.6, 121.5], "iao_charge": -0.87, "iao_charge_in_the_clean_stack": -0.85}, {"atom": "Ga58", "bonds_angstrom": {"N43": 1.895, "N44": 1.906, "N33": 1.936, "N13": 2.014}, "bond_angles_degrees": [93.8, 97.6, 102.3, 116.1, 118.7, 119.7], "iao_charge": 0.87, "iao_charge_in_the_clean_stack": 0.85}], "new_bonds_angstrom": {"N13–Ga58": 2.01, "N33–Ga78": 2.02, "N44–Ga89": 2.07, "N73–Ga118": 1.97, "N103–Si286": 1.74, "N104–Si286": 1.77, "N104–H287": 1.01, "Ga108–Ga118": 2.78, "Ga109–Ga118": 2.61, "Ga118–Si286": 2.36, "N133–Si286": 1.71, "Al192–O263": 1.9, "Al226–O260": 1.79}, "broken_bonds_angstrom": {"N13–Al226": 3.14, "Ga29–N44": 2.44, "Ga58–N73": 3.16, "Ga89–N104": 3.14, "N103–Ga118": 2.98, "N104–Ga118": 2.87, "Ga118–N133": 3.56, "Al173–O263": 2.62, "Al192–O260": 2.42}, "largest_move_of_a_host_atom_angstrom": {"within 5 Å": 1.85, "beyond": 0.75}, "hirshfeld_spins": {"Ga118": 0.28, "Si286": 0.2, "N103": 0.07, "N104": 0.06}, "hyperfine_couplings_MHz": [{"atom": "Ga118", "isotope": "Ga-69", "isotropic": 16.6, "principal_values": [-110.6, -107.7, 268.2]}, {"atom": "Si286", "isotope": "Si-29", "isotropic": -197.1, "principal_values": [-261.1, -165.6, -164.4]}, {"atom": "Ga109", "isotope": "Ga-69", "isotropic": 34.0, "principal_values": [20.4, 21.5, 60.1]}, {"atom": "N103", "isotope": "N-14", "isotropic": 15.8, "principal_values": [12.0, 12.1, 23.3]}], "localised_orbitals": [{"eV": -0.75, "spin": "up", "filling": 1.0, "share_on_the_near_atoms": 0.65, "largest_shares": {"Ga118": 0.26, "Si286": 0.16, "N103": 0.07, "N104": 0.05}}, {"eV": 0.72, "spin": "down", "filling": 0.0, "share_on_the_near_atoms": 0.68, "largest_shares": {"Ga118": 0.27, "Si286": 0.19, "N103": 0.06, "Ga109": 0.05}}, {"eV": 1.19, "spin": "up", "filling": 0.0, "share_on_the_near_atoms": 0.42, "largest_shares": {"Ga118": 0.32, "Ga108": 0.13, "Ga109": 0.09, "N94": 0.08}}, {"eV": 1.35, "spin": "down", "filling": 0.0, "share_on_the_near_atoms": 0.42, "largest_shares": {"Ga118": 0.31, "Ga108": 0.13, "Ga109": 0.09, "N94": 0.07}}], "included_correction_for_periodic_images_eV": 2.92}, {"charge": "+4", "net_spin_moment_mu_B": 0, "atoms": [{"atom": "Si286", "bonds_angstrom": {"N133": 1.742, "N103": 1.778, "N104": 1.797, "Ga118": 2.239}, "bond_angles_degrees": [92.8, 95.7, 108.7, 115.9, 118.6, 122.4], "iao_charge": 1.12}, {"atom": "H287", "bonds_angstrom": {"N104": 1.012}, "iao_charge": 0.27}, {"atom": "N13", "bonds_angstrom": {"Ga18": 1.892, "Ga29": 1.892, "Ga28": 1.938, "Ga58": 2.033}, "bond_angles_degrees": [85.8, 89.1, 89.9, 117.0, 119.6, 123.2], "iao_charge": -0.89, "iao_charge_in_the_clean_stack": -0.91}, {"atom": "Al226", "bonds_angstrom": {"O190": 1.744, "O285": 1.767, "O260": 1.792, "O264": 1.849}, "bond_angles_degrees": [84.7, 99.7, 110.5, 112.7, 116.5, 123.8], "iao_charge": 1.34, "iao_charge_in_the_clean_stack": 1.28}, {"atom": "Ga29", "bonds_angstrom": {"N11": 1.879, "N13": 1.892, "N14": 1.902}, "bond_angles_degrees": [115.6, 116.1, 118.3], "iao_charge": 0.9, "iao_charge_in_the_clean_stack": 0.84}, {"atom": "N44", "bonds_angstrom": {"Ga58": 1.908, "Ga59": 1.974, "Ga56": 1.979, "Ga89": 2.113}, "bond_angles_degrees": [82.9, 83.8, 99.5, 118.6, 119.9, 121.3], "iao_charge": -0.87, "iao_charge_in_the_clean_stack": -0.85}, {"atom": "Ga58", "bonds_angstrom": {"N43": 1.895, "N44": 1.908, "N33": 1.932, "N13": 2.033}, "bond_angles_degrees": [93.1, 96.6, 100.7, 116.7, 118.5, 120.7], "iao_charge": 0.87, "iao_charge_in_the_clean_stack": 0.85}, {"atom": "N73", "bonds_angstrom": {"Ga78": 1.916, "Ga89": 1.948, "Ga88": 1.984, "Ga118": 2.037}, "bond_angles_degrees": [80.1, 103.7, 111.8, 112.1, 123.0, 123.4], "iao_charge": -0.81, "iao_charge_in_the_clean_stack": -0.85}], "new_bonds_angstrom": {"N13–Ga58": 2.03, "N33–Ga78": 2.13, "N44–Ga89": 2.11, "N73–Ga118": 2.04, "N103–Si286": 1.78, "N104–Si286": 1.8, "N104–H287": 1.01, "Ga108–Ga118": 2.61, "Ga109–Ga118": 2.51, "Ga118–Si286": 2.24, "N133–Si286": 1.74, "Al192–O263": 1.9, "Al226–O260": 1.79}, "broken_bonds_angstrom": {"N13–Al226": 3.14, "Ga29–N44": 2.38, "Ga58–N73": 3.15, "Ga89–N104": 3.14, "N103–Ga118": 2.99, "N104–Ga118": 2.94, "Ga118–N133": 3.5, "Al173–O263": 2.63, "Al192–O260": 2.41}, "largest_move_of_a_host_atom_angstrom": {"within 5 Å": 1.78, "beyond": 0.74}, "localised_orbitals": [{"eV": -0.18, "spin": "both", "filling": 1.0, "share_on_the_near_atoms": 0.66, "largest_shares": {"Ga118": 0.26, "Si286": 0.17, "N103": 0.06, "Ga109": 0.06}}, {"eV": 1.54, "spin": "both", "filling": 0.0, "share_on_the_near_atoms": 0.41, "largest_shares": {"Ga118": 0.3, "Ga108": 0.12, "Ga109": 0.1, "N94": 0.08}}], "included_correction_for_periodic_images_eV": 1.86}, {"charge": "+3", "net_spin_moment_mu_B": 1, "atoms": [{"atom": "Si286", "bonds_angstrom": {"N133": 1.746, "N103": 1.772, "N104": 1.792, "Ga118": 2.23}, "bond_angles_degrees": [98.3, 99.5, 109.2, 112.9, 113.6, 120.8], "iao_charge": 1.15}, {"atom": "H287", "bonds_angstrom": {"N104": 1.012}, "iao_charge": 0.26}, {"atom": "Ga118", "bonds_angstrom": {"Si286": 2.23, "Ga78": 2.329, "Ga109": 2.421, "Ga108": 2.482}, "bond_angles_degrees": [98.4, 105.5, 107.2, 108.0, 112.1, 122.7], "iao_charge": -0.13, "iao_charge_in_the_clean_stack": 0.85}, {"atom": "Ga89", "bonds_angstrom": {"N74": 1.872, "N71": 1.876, "N73": 1.886}, "bond_angles_degrees": [118.7, 119.7, 121.3], "iao_charge": 0.86, "iao_charge_in_the_clean_stack": 0.86}, {"atom": "N104", "bonds_angstrom": {"H287": 1.012, "Si286": 1.792, "Ga116": 1.96, "Ga119": 2.028}, "bond_angles_degrees": [101.6, 103.8, 107.8, 112.0, 112.6, 117.4], "iao_charge": -0.82, "iao_charge_in_the_clean_stack": -0.85}, {"atom": "N103", "bonds_angstrom": {"Si286": 1.772, "Ga115": 1.953, "Ga106": 2.02, "Ga88": 2.074}, "bond_angles_degrees": [105.8, 106.5, 107.6, 108.6, 110.3, 117.7], "iao_charge": -0.88, "iao_charge_in_the_clean_stack": -0.85}, {"atom": "N133", "bonds_angstrom": {"Si286": 1.746, "Ga148": 1.98, "Ga138": 2.023, "Ga149": 2.029}, "bond_angles_degrees": [104.6, 105.8, 110.3, 110.7, 112.2, 112.8], "iao_charge": -0.9, "iao_charge_in_the_clean_stack": -0.85}], "new_bonds_angstrom": {"Ga78–Ga118": 2.33, "N103–Si286": 1.77, "N104–Si286": 1.79, "N104–H287": 1.01, "Ga108–Ga118": 2.48, "Ga109–Ga118": 2.42, "Ga118–Si286": 2.23, "N133–Si286": 1.75}, "broken_bonds_angstrom": {"Ga89–N104": 3.09, "N103–Ga118": 3.07, "N104–Ga118": 3.06, "Ga118–N133": 3.32}, "largest_move_of_a_host_atom_angstrom": {"within 5 Å": 1.85, "beyond": 0.16}, "hirshfeld_spins": {"Ga118": 0.31, "Ga78": 0.11, "Ga109": 0.09, "N73": 0.08}, "hyperfine_couplings_MHz": [{"atom": "Ga118", "isotope": "Ga-69", "isotropic": -34.8, "principal_values": [-191.4, -170.2, 257.2]}, {"atom": "Ga78", "isotope": "Ga-69", "isotropic": 161.7, "principal_values": [115.5, 116.7, 252.7]}, {"atom": "Ga109", "isotope": "Ga-69", "isotropic": 116.9, "principal_values": [83.8, 84.3, 182.5]}, {"atom": "Ga108", "isotope": "Ga-69", "isotropic": 21.4, "principal_values": [9.5, 9.6, 45.2]}], "localised_orbitals": [{"eV": -0.43, "spin": "up", "filling": 1.0, "share_on_the_near_atoms": 0.62, "largest_shares": {"Ga118": 0.25, "Si286": 0.14, "N133": 0.06, "Ga78": 0.06}}, {"eV": -0.25, "spin": "down", "filling": 1.0, "share_on_the_near_atoms": 0.63, "largest_shares": {"Ga118": 0.27, "Si286": 0.15, "N133": 0.06, "N103": 0.06}}, {"eV": 0.02, "spin": "up", "filling": 1.0, "share_on_the_near_atoms": 0.47, "largest_shares": {"Ga118": 0.3, "Ga78": 0.08, "Ga109": 0.08, "N73": 0.08}}, {"eV": 1.33, "spin": "down", "filling": 0.0, "share_on_the_near_atoms": 0.47, "largest_shares": {"Ga118": 0.3, "Ga78": 0.1, "Ga109": 0.07, "N73": 0.07}}, {"eV": 1.34, "spin": "up", "filling": 0.0, "share_on_the_near_atoms": 0.41, "largest_shares": {"Ga118": 0.32, "Ga108": 0.12, "Ga109": 0.08, "N92": 0.08}}, {"eV": 1.57, "spin": "down", "filling": 0.0, "share_on_the_near_atoms": 0.41, "largest_shares": {"Ga118": 0.32, "Ga108": 0.11, "Ga109": 0.1, "N94": 0.07}}], "included_correction_for_periodic_images_eV": 0.98}, {"charge": "+2", "net_spin_moment_mu_B": 2, "atoms": [{"atom": "Si286", "bonds_angstrom": {"N133": 1.751, "N104": 1.774, "N103": 1.815, "Ga118": 2.211}, "bond_angles_degrees": [99.1, 101.2, 107.3, 112.8, 113.1, 121.2], "iao_charge": 1.15}, {"atom": "H287", "bonds_angstrom": {"N103": 1.013}, "iao_charge": 0.26}, {"atom": "Ga118", "bonds_angstrom": {"Si286": 2.211, "Ga78": 2.304, "Ga108": 2.337, "Ga109": 2.348}, "bond_angles_degrees": [104.5, 105.0, 106.9, 107.2, 111.9, 120.4], "iao_charge": -0.37, "iao_charge_in_the_clean_stack": 0.85}, {"atom": "Ga88", "bonds_angstrom": {"N70": 1.866, "N61": 1.869, "N73": 1.875}, "bond_angles_degrees": [119.1, 119.7, 121.1], "iao_charge": 0.87, "iao_charge_in_the_clean_stack": 0.85}, {"atom": "N103", "bonds_angstrom": {"H287": 1.013, "Si286": 1.815, "Ga115": 1.957, "Ga106": 2.038}, "bond_angles_degrees": [98.5, 100.2, 111.9, 112.1, 112.3, 120.1], "iao_charge": -0.81, "iao_charge_in_the_clean_stack": -0.85}, {"atom": "N104", "bonds_angstrom": {"Si286": 1.774, "Ga116": 1.953, "Ga119": 2.023, "Ga89": 2.051}, "bond_angles_degrees": [104.7, 107.3, 107.5, 108.8, 109.6, 118.7], "iao_charge": -0.88, "iao_charge_in_the_clean_stack": -0.85}, {"atom": "N133", "bonds_angstrom": {"Si286": 1.751, "Ga148": 1.985, "Ga149": 1.99, "Ga138": 2.035}, "bond_angles_degrees": [102.1, 108.8, 109.0, 109.1, 113.4, 113.9], "iao_charge": -0.89, "iao_charge_in_the_clean_stack": -0.85}], "new_bonds_angstrom": {"Ga78–Ga118": 2.3, "N103–Si286": 1.81, "N103–H287": 1.01, "N104–Si286": 1.77, "Ga108–Ga118": 2.34, "Ga109–Ga118": 2.35, "Ga118–Si286": 2.21, "N133–Si286": 1.75}, "broken_bonds_angstrom": {"Ga88–N103": 3.05, "N103–Ga118": 3.07, "N104–Ga118": 3.09, "Ga118–N133": 3.31}, "largest_move_of_a_host_atom_angstrom": {"within 5 Å": 1.88, "beyond": 0.14}, "hirshfeld_spins": {"Ga118": 0.61, "Ga109": 0.2, "Ga108": 0.19, "Ga78": 0.12}, "hyperfine_couplings_MHz": [{"atom": "Ga109", "isotope": "Ga-69", "isotropic": 209.0, "principal_values": [170.5, 171.0, 285.6]}, {"atom": "Ga108", "isotope": "Ga-69", "isotropic": 212.3, "principal_values": [176.1, 176.8, 284.0]}, {"atom": "Ga118", "isotope": "Ga-69", "isotropic": -45.4, "principal_values": [-189.8, 26.2, 27.3]}, {"atom": "Ga78", "isotope": "Ga-69", "isotropic": 116.1, "principal_values": [94.5, 96.6, 157.2]}], "localised_orbitals": [{"eV": -0.06, "spin": "up", "filling": 1.0, "share_on_the_near_atoms": 0.62, "largest_shares": {"Ga118": 0.24, "Si286": 0.15, "N133": 0.07, "Ga78": 0.06}}, {"eV": 0.26, "spin": "down", "filling": 1.0, "share_on_the_near_atoms": 0.61, "largest_shares": {"Ga118": 0.26, "Si286": 0.15, "Ga78": 0.08, "N133": 0.06}}, {"eV": 0.39, "spin": "up", "filling": 1.0, "share_on_the_near_atoms": 0.46, "largest_shares": {"Ga118": 0.29, "Ga78": 0.09, "Ga109": 0.09, "N73": 0.07}}, {"eV": 0.57, "spin": "up", "filling": 1.0, "share_on_the_near_atoms": 0.45, "largest_shares": {"Ga118": 0.3, "Ga108": 0.13, "Ga109": 0.08, "N92": 0.07}}, {"eV": 1.92, "spin": "down", "filling": 0.0, "share_on_the_near_atoms": 0.46, "largest_shares": {"Ga118": 0.29, "Ga78": 0.1, "Ga109": 0.09, "N73": 0.06}}, {"eV": 2.16, "spin": "down", "filling": 0.0, "share_on_the_near_atoms": 0.46, "largest_shares": {"Ga118": 0.29, "Ga108": 0.13, "Ga109": 0.1, "N92": 0.06}}], "included_correction_for_periodic_images_eV": 0.45}, {"charge": "+1", "net_spin_moment_mu_B": 1, "atoms": [{"atom": "Si286", "bonds_angstrom": {"N104": 1.765, "N103": 1.775, "N133": 1.836, "Ga118": 2.184}, "bond_angles_degrees": [103.8, 105.6, 109.6, 109.8, 110.0, 117.7], "iao_charge": 1.14}, {"atom": "H287", "bonds_angstrom": {"N133": 1.006}, "iao_charge": 0.27}, {"atom": "Ga118", "bonds_angstrom": {"Si286": 2.184, "Ga108": 2.302, "Ga109": 2.306, "Ga78": 2.335, "Ga138": 2.716}, "iao_charge": -0.59, "iao_charge_in_the_clean_stack": 0.85}, {"atom": "N103", "bonds_angstrom": {"Si286": 1.775, "Ga115": 1.938, "Ga106": 2.021, "Ga88": 2.04}, "bond_angles_degrees": [106.0, 106.6, 108.4, 109.4, 112.3, 114.0], "iao_charge": -0.88, "iao_charge_in_the_clean_stack": -0.85}, {"atom": "N104", "bonds_angstrom": {"Si286": 1.765, "Ga116": 1.943, "Ga119": 2.013, "Ga89": 2.027}, "bond_angles_degrees": [105.3, 106.2, 110.5, 110.6, 111.3, 113.1], "iao_charge": -0.89, "iao_charge_in_the_clean_stack": -0.85}, {"atom": "N133", "bonds_angstrom": {"H287": 1.006, "Si286": 1.836, "Ga148": 1.963, "Ga149": 1.983}, "bond_angles_degrees": [93.7, 100.1, 104.3, 112.5, 117.1, 122.8], "iao_charge": -0.83, "iao_charge_in_the_clean_stack": -0.85}, {"atom": "Ga138", "bonds_angstrom": {"N123": 1.87, "N124": 1.889, "O153": 1.927, "Ga118": 2.716}, "bond_angles_degrees": [89.1, 90.4, 102.7, 103.0, 139.0, 141.4], "iao_charge": 0.89, "iao_charge_in_the_clean_stack": 0.92}], "new_bonds_angstrom": {"Ga78–Ga118": 2.33, "N103–Si286": 1.78, "N104–Si286": 1.77, "Ga108–Ga118": 2.3, "Ga109–Ga118": 2.31, "Ga118–Ga138": 2.72, "Ga118–Si286": 2.18, "N133–Si286": 1.84, "N133–H287": 1.01}, "broken_bonds_angstrom": {"N103–Ga118": 3.12, "N104–Ga118": 3.16, "Ga118–N133": 3.29, "N133–Ga138": 2.95}, "largest_move_of_a_host_atom_angstrom": {"within 5 Å": 1.81, "beyond": 0.13}, "hirshfeld_spins": {"Ga118": 0.3, "Ga109": 0.14, "Ga108": 0.13, "N92": 0.07}, "hyperfine_couplings_MHz": [{"atom": "Ga109", "isotope": "Ga-69", "isotropic": 442.5, "principal_values": [384.7, 385.6, 557.3]}, {"atom": "Ga108", "isotope": "Ga-69", "isotropic": 378.0, "principal_values": [326.3, 327.3, 480.4]}, {"atom": "Ga118", "isotope": "Ga-69", "isotropic": 9.8, "principal_values": [-133.2, -125.7, 288.3]}, {"atom": "Si286", "isotope": "Si-29", "isotropic": 28.6, "principal_values": [27.0, 27.9, 31.0]}], "localised_orbitals": [{"eV": 0.42, "spin": "down", "filling": 1.0, "share_on_the_near_atoms": 0.6, "largest_shares": {"Ga118": 0.25, "Si286": 0.15, "Ga78": 0.06, "N133": 0.05}}, {"eV": 0.77, "spin": "up", "filling": 1.0, "share_on_the_near_atoms": 0.48, "largest_shares": {"Ga118": 0.25, "Ga78": 0.12, "N124": 0.07, "N123": 0.07}}, {"eV": 0.92, "spin": "down", "filling": 1.0, "share_on_the_near_atoms": 0.5, "largest_shares": {"Ga118": 0.25, "Ga78": 0.1, "N123": 0.08, "N124": 0.08}}, {"eV": 0.95, "spin": "up", "filling": 1.0, "share_on_the_near_atoms": 0.39, "largest_shares": {"Ga118": 0.29, "Ga109": 0.12, "Ga108": 0.11, "N92": 0.08}}, {"eV": 2.33, "spin": "down", "filling": 0.0, "share_on_the_near_atoms": 0.4, "largest_shares": {"Ga118": 0.29, "Ga109": 0.13, "Ga108": 0.12, "N94": 0.07}}], "included_correction_for_periodic_images_eV": 0.11}, {"charge": "0", "net_spin_moment_mu_B": 0, "atoms": [{"atom": "Si286", "bonds_angstrom": {"H287": 1.493, "Ga118": 2.243, "Ga78": 2.248}, "bond_angles_degrees": [117.0, 118.5, 124.5], "iao_charge": -0.19}, {"atom": "H287", "bonds_angstrom": {"Si286": 1.493, "Ga109": 1.879, "Ga108": 1.901}, "bond_angles_degrees": [85.1, 86.2, 171.0], "iao_charge": 0.02}], "new_bonds_angstrom": {"Ga78–Si286": 2.25, "Ga108–H287": 1.9, "Ga109–H287": 1.88, "Ga118–Si286": 2.24, "Si286–H287": 1.49}, "largest_move_of_a_host_atom_angstrom": {"within 5 Å": 0.35, "beyond": 0.11}, "localised_orbitals": [{"eV": 0.53, "spin": "both", "filling": 1.0, "share_on_the_near_atoms": 0.67, "largest_shares": {"Si286": 0.28, "Ga78": 0.09, "Ga118": 0.09, "N133": 0.06}}, {"eV": 0.74, "spin": "both", "filling": 1.0, "share_on_the_near_atoms": 0.83, "largest_shares": {"Si286": 0.27, "Ga108": 0.08, "Ga109": 0.08, "N92": 0.07}}, {"eV": 4.81, "spin": "both", "filling": 0.0, "share_on_the_near_atoms": 0.71, "largest_shares": {"Si286": 0.15, "H287": 0.14, "Ga109": 0.07, "Ga108": 0.06}}], "included_correction_for_periodic_images_eV": 0.0, "near_atoms_angstrom": {"H287": [0.6, 0.18, 0.4], "Si286": [-0.6, -0.18, -0.4], "Ga109": [-0.06, 1.94, 0.37], "Ga108": [1.0, -1.68, 0.34], "Ga78": [-0.46, -0.14, -2.64], "Ga118": [-2.59, -0.73, 0.48], "Ga138": [-0.55, -0.21, 2.68], "N97": [1.7, 2.22, -0.41], "N96": [2.63, -0.95, -0.44], "N123": [0.87, -1.49, 2.28], "N124": [-0.07, 1.66, 2.34], "Ga113": [2.98, 0.87, 0.18], "N94": [-1.45, 3.01, -0.37], "N92": [0.38, -3.33, -0.38], "N103": [-2.77, -2.49, -0.35], "N104": [-3.71, 0.61, -0.37], "N128": [3.0, 0.89, 2.12], "N73": [-2.3, -0.67, -3.04], "Ga141": [2.64, -0.87, 2.81]}}, {"charge": "−1", "net_spin_moment_mu_B": 1, "atoms": [{"atom": "Si286", "bonds_angstrom": {"H287": 1.69, "Ga108": 2.22, "Ga118": 2.225, "Ga78": 2.253, "Ga109": 2.272}, "iao_charge": -0.28}, {"atom": "H287", "bonds_angstrom": {"Si286": 1.69}, "iao_charge": -0.1}], "new_bonds_angstrom": {"Ga78–Si286": 2.25, "Ga108–Si286": 2.22, "Ga109–Si286": 2.27, "Ga118–Si286": 2.23, "Si286–H287": 1.69}, "largest_move_of_a_host_atom_angstrom": {"within 5 Å": 0.33, "beyond": 0.11}, "hirshfeld_spins": {"Si286": 0.16, "H287": 0.14, "Ga109": 0.14, "Ga78": 0.09}, "hyperfine_couplings_MHz": [{"atom": "Ga109", "isotope": "Ga-69", "isotropic": 1143.7, "principal_values": [1090.5, 1093.6, 1247.1]}, {"atom": "H287", "isotope": "H-1", "isotropic": 441.9, "principal_values": [437.2, 440.0, 448.5]}, {"atom": "Ga78", "isotope": "Ga-69", "isotropic": 385.9, "principal_values": [361.1, 362.2, 434.5]}, {"atom": "Si286", "isotope": "Si-29", "isotropic": -82.1, "principal_values": [-106.3, -71.4, -68.6]}], "localised_orbitals": [{"eV": 1.27, "spin": "down", "filling": 1.0, "share_on_the_near_atoms": 0.74, "largest_shares": {"Si286": 0.3, "Ga118": 0.09, "Ga78": 0.08, "N64": 0.06}}, {"eV": 1.28, "spin": "up", "filling": 1.0, "share_on_the_near_atoms": 0.83, "largest_shares": {"Si286": 0.28, "Ga108": 0.12, "Ga118": 0.08, "N96": 0.07}}, {"eV": 1.39, "spin": "down", "filling": 1.0, "share_on_the_near_atoms": 0.84, "largest_shares": {"Si286": 0.29, "Ga108": 0.13, "N96": 0.07, "Ga118": 0.07}}, {"eV": 2.93, "spin": "up", "filling": 1.0, "share_on_the_near_atoms": 0.79, "largest_shares": {"H287": 0.19, "Si286": 0.17, "Ga109": 0.15, "Ga78": 0.06}}, {"eV": 4.2, "spin": "down", "filling": 0.0, "share_on_the_near_atoms": 0.55, "largest_shares": {"H287": 0.14, "Si286": 0.1, "Ga109": 0.09, "Ga78": 0.04}}], "included_correction_for_periodic_images_eV": 0.11}], "hydrogen's_vibrations_in_r²SCAN": {"charge": "0", "harmonic_modes_of_its_H_with_all_other_atoms_held_per_cm": [679, 1005, 2096], "their_zero_point_energy_eV": {"H": 0.234, "D": 0.166}}, "higher_forms_with_the_passivant": {"charge +6": {"HSE06": [{"eV_higher": 0.73, "net_spin_moment_mu_B": 0, "new_bonds_angstrom": {"N13–Ga58": 2.07, "N44–Ga89": 2.08, "N71–Ga116": 2.35, "N73–Ga118": 2.01, "N104–Si286": 1.75, "N131–Si286": 1.78, "N131–H287": 1.05, "N133–Si286": 1.74, "N134–Si286": 1.76, "Ga149–O153": 2.1, "Ga149–O154": 1.98, "Ga149–O234": 2.07, "Al192–O263": 1.93, "O217–Al276": 1.92, "Al226–O260": 1.8}, "broken_bonds_angstrom": {"N13–Al226": 3.08, "Ga29–N44": 2.56, "Ga58–N73": 3.19, "Ga89–N104": 3.24, "Ga116–N131": 3.05, "Ga118–N133": 3.15, "N131–Ga149": 3.23, "N134–Ga149": 3.05, "O154–Al275": 2.48, "Al173–O263": 2.59, "Al182–O239": 2.6, "Al192–O260": 2.38}}, {"eV_higher": 1.58, "net_spin_moment_mu_B": 0, "new_bonds_angstrom": {"N13–Ga58": 2.06, "N44–Ga89": 2.15, "N73–Ga118": 2.03, "N104–Si286": 1.79, "N104–H287": 1.02, "Ga108–Ga118": 2.86, "N131–Si286": 1.76, "N133–Si286": 1.73, "N134–Si286": 1.76, "Ga149–O153": 2.12, "Ga149–O154": 2.0, "Ga149–O234": 2.1, "Al192–O263": 1.93, "O217–Al276": 1.92, "Al226–O260": 1.8}, "broken_bonds_angstrom": {"N13–Al226": 3.07, "Ga29–N44": 2.38, "Ga58–N73": 3.17, "Ga89–N104": 3.22, "N104–Ga116": 2.55, "Ga118–N133": 3.22, "N131–Ga149": 3.52, "N134–Ga149": 3.05, "O154–Al275": 2.47, "Al173–O263": 2.59, "Al182–O239": 2.59, "Al192–O260": 2.38}}], "r²SCAN": [{"eV_higher": 0.74, "net_spin_moment_mu_B": 0, "new_bonds_angstrom": {"N13–Ga58": 2.08, "N44–Ga89": 2.1, "N73–Ga118": 2.01, "N104–Si286": 1.75, "N131–Si286": 1.78, "N131–H287": 1.05, "N133–Si286": 1.74, "N134–Si286": 1.76, "Ga149–O153": 2.09, "Ga149–O154": 2.0, "Ga149–O234": 2.08, "Al192–O263": 1.93, "O217–Al276": 1.93, "Al226–O260": 1.81}, "broken_bonds_angstrom": {"N13–Al226": 3.05, "Ga29–N44": 2.51, "Ga58–N73": 3.18, "Ga89–N104": 3.24, "Ga116–N131": 3.03, "Ga118–N133": 3.14, "N131–Ga149": 3.24, "N134–Ga149": 3.06, "O154–Al275": 2.43, "Al173–O263": 2.58, "Al182–O239": 2.63, "Al192–O260": 2.39}}, {"eV_higher": 0.93, "net_spin_moment_mu_B": 0, "new_bonds_angstrom": {"N13–Ga58": 2.08, "N44–Ga89": 2.12, "N73–Ga118": 2.01, "N104–Si286": 1.75, "N131–Si286": 1.76, "N133–Si286": 1.74, "N134–Si286": 1.77, "N134–H287": 1.03, "Ga149–O153": 2.04, "Ga149–O163": 1.95, "Ga149–O234": 2.08, "O155–Al213": 2.1, "O180–Al199": 2.0, "Al192–O263": 1.93, "O217–Al276": 1.99, "Al226–O260": 1.81}, "broken_bonds_angstrom": {"N13–Al226": 3.04, "Ga29–N44": 2.48, "Ga58–N73": 3.18, "Ga89–N104": 3.23, "Ga118–N133": 3.07, "Ga119–N134": 2.91, "N131–Ga149": 3.44, "N134–Ga149": 3.2, "Al173–O263": 2.57, "Al182–O239": 2.62, "Al192–O260": 2.38}}, {"eV_higher": 1.57, "net_spin_moment_mu_B": 0, "new_bonds_angstrom": {"N13–Ga58": 2.08, "N44–Ga89": 2.17, "N73–Ga118": 2.03, "N104–Si286": 1.79, "N104–H287": 1.02, "Ga108–Ga118": 2.84, "N131–Si286": 1.76, "N133–Si286": 1.73, "N134–Si286": 1.76, "Ga149–O153": 2.1, "Ga149–O154": 2.02, "Ga149–O234": 2.12, "Al192–O263": 1.94, "O217–Al276": 1.93, "Al226–O260": 1.81}, "broken_bonds_angstrom": {"N13–Al226": 3.03, "Ga58–N73": 3.17, "Ga89–N104": 3.21, "N104–Ga116": 2.55, "Ga118–N133": 3.21, "N131–Ga149": 3.51, "N134–Ga149": 3.05, "O154–Al275": 2.42, "Al173–O263": 2.58, "Al182–O239": 2.6, "Al192–O260": 2.38}}, {"eV_higher": 1.94, "net_spin_moment_mu_B": 0, "new_bonds_angstrom": {"N13–Ga58": 2.1, "N44–Ga89": 2.32, "N73–Ga118": 2.0, "N104–Si286": 1.75, "N131–Si286": 1.72, "N133–Si286": 1.76, "N133–H287": 1.02, "N134–Si286": 1.75, "Ga149–O153": 2.09, "Ga149–O154": 1.96, "Ga149–O234": 2.16, "Al192–O263": 1.95, "O217–Al276": 1.89, "Al226–O260": 1.82}, "broken_bonds_angstrom": {"N13–Al226": 2.98, "Ga58–N73": 3.15, "Ga89–N104": 3.15, "Ga118–N133": 3.22, "N131–Ga149": 3.58, "N133–Ga138": 2.82, "N134–Ga149": 2.96, "O154–Al275": 2.44, "Al173–O263": 2.58, "Al182–O239": 2.59, "Al192–O260": 2.35}}, {"eV_higher": 2.45, "net_spin_moment_mu_B": 0, "new_bonds_angstrom": {"N13–Ga58": 2.0, "N33–Ga78": 1.94, "N64–Ga118": 1.95, "N73–H287": 1.02, "N103–Si286": 1.73, "N104–Si286": 1.73, "Ga109–Ga118": 2.47, "Ga118–Si286": 2.65, "N133–Si286": 1.72, "O172–Al223": 2.14, "Al192–O263": 1.9, "Al226–O260": 1.79}, "broken_bonds_angstrom": {"N13–Al226": 2.99, "Ga18–N33": 2.77, "Ga49–N64": 2.67, "Ga58–N73": 2.95, "N103–Ga118": 3.62, "N104–Ga118": 2.91, "Ga118–N133": 3.68, "Al173–O263": 2.62, "Al182–O239": 2.64, "Al192–O260": 2.42}}, {"eV_higher": 2.67, "net_spin_moment_mu_B": 0, "new_bonds_angstrom": {"N13–Ga58": 2.0, "N33–Ga78": 1.94, "N44–Ga89": 2.07, "N64–Ga118": 2.18, "N73–Ga118": 1.99, "Ga78–Ga118": 2.45, "N103–Si286": 1.71, "N104–Si286": 1.75, "N104–H287": 1.01, "Ga109–Ga118": 2.57, "Ga118–Si286": 2.58, "N133–Si286": 1.69, "O172–Al223": 2.21, "Al192–O263": 1.9, "Al226–O260": 1.79}, "broken_bonds_angstrom": {"N13–Al226": 3.09, "Ga18–N33": 2.42, "Ga29–N44": 2.37, "Ga58–N73": 3.14, "Ga89–N104": 3.15, "N103–Ga118": 3.31, "N104–Ga118": 2.78, "Ga118–N133": 3.79, "Al173–O263": 2.61, "Al182–O239": 2.63, "Al192–O260": 2.42}}, {"eV_higher": 2.89, "net_spin_moment_mu_B": 0, "new_bonds_angstrom": {"N13–Ga58": 2.01, "N33–Ga78": 1.93, "N43–Ga88": 2.19, "N64–Ga118": 2.06, "N73–Ga118": 2.06, "Ga78–Ga118": 2.43, "N103–Si286": 1.75, "N103–H287": 1.02, "N104–Si286": 1.72, "Ga109–Ga118": 2.65, "Ga118–Si286": 2.52, "N133–Si286": 1.69, "O172–Al223": 2.16, "Al192–O263": 1.89, "Al226–O260": 1.79}, "broken_bonds_angstrom": {"N13–Al226": 3.1, "Ga18–N33": 2.46, "Ga49–N64": 2.74, "Ga58–N73": 3.11, "Ga88–N103": 3.12, "N103–Ga118": 3.23, "N104–Ga118": 2.8, "Ga118–N133": 3.77, "Al173–O263": 2.62, "Al182–O239": 2.62, "Al192–O260": 2.43}}, {"eV_higher": 2.98, "net_spin_moment_mu_B": 0, "new_bonds_angstrom": {"N33–Ga78": 2.06, "N64–Ga118": 1.96, "N94–Ga118": 2.26, "N103–Si286": 1.71, "N104–Si286": 1.74, "Ga109–Ga118": 2.5, "Ga118–Si286": 2.49, "N133–Si286": 1.75, "N133–H287": 1.02, "Al178–O217": 2.24}, "broken_bonds_angstrom": {"Ga49–N64": 2.56, "N103–Ga118": 3.63, "N104–Ga118": 2.8, "Ga118–N133": 3.52, "N133–Ga149": 2.98}}]}, "charge +5": {"HSE06": [{"eV_higher": 0.1, "net_spin_moment_mu_B": 1, "new_bonds_angstrom": {"N13–Ga58": 2.01, "N33–Ga78": 2.01, "N43–Ga88": 2.13, "N73–Ga118": 1.98, "N103–Si286": 1.78, "N103–H287": 1.01, "N104–Si286": 1.73, "Ga108–Ga118": 2.59, "Ga109–Ga118": 2.82, "Ga118–Si286": 2.35, "N133–Si286": 1.71, "Al192–O263": 1.9, "Al226–O260": 1.79}, "broken_bonds_angstrom": {"N13–Al226": 3.14, "Ga58–N73": 3.15, "Ga88–N103": 3.18, "N103–Ga118": 2.86, "N104–Ga118": 2.97, "Ga118–N133": 3.57, "Al173–O263": 2.63, "Al192–O260": 2.41}}], "r²SCAN": [{"eV_higher": 0.05, "net_spin_moment_mu_B": 1, "new_bonds_angstrom": {"N13–Ga58": 2.02, "N33–Ga78": 2.03, "N44–Ga89": 2.08, "N73–Ga118": 1.98, "N103–Si286": 1.74, "N104–Si286": 1.77, "N104–H287": 1.01, "Ga108–Ga118": 2.73, "Ga109–Ga118": 2.59, "Ga118–Si286": 2.35, "N133–Si286": 1.71, "Al192–O263": 1.9, "Al226–O260": 1.79}, "broken_bonds_angstrom": {"N13–Al226": 3.11, "Ga29–N44": 2.41, "Ga58–N73": 3.16, "Ga89–N104": 3.13, "N103–Ga118": 2.99, "N104–Ga118": 2.89, "Ga118–N133": 3.56, "Al173–O263": 2.62, "Al182–O239": 2.6, "Al192–O260": 2.41}}, {"eV_higher": 0.16, "net_spin_moment_mu_B": 1, "new_bonds_angstrom": {"N13–Ga58": 2.02, "N33–Ga78": 2.03, "N43–Ga88": 2.14, "N73–Ga118": 1.99, "N103–Si286": 1.78, "N103–H287": 1.01, "N104–Si286": 1.74, "Ga108–Ga118": 2.57, "Ga109–Ga118": 2.77, "Ga118–Si286": 2.35, "N133–Si286": 1.71, "Al192–O263": 1.9, "Al226–O260": 1.79}, "broken_bonds_angstrom": {"N13–Al226": 3.12, "Ga58–N73": 3.15, "Ga88–N103": 3.17, "N103–Ga118": 2.89, "N104–Ga118": 2.97, "Ga118–N133": 3.56, "Al173–O263": 2.63, "Al182–O239": 2.58, "Al192–O260": 2.42}}, {"eV_higher": 0.32, "net_spin_moment_mu_B": 1, "new_bonds_angstrom": {"N33–Ga78": 2.05, "N64–Ga118": 2.02, "N103–Si286": 1.72, "N104–Si286": 1.74, "Ga108–Ga118": 2.71, "Ga109–Ga118": 2.43, "Ga118–Si286": 2.46, "N133–Si286": 1.78, "N133–H287": 1.02, "Al178–O217": 2.26}, "broken_bonds_angstrom": {"Ga49–N64": 2.68, "N103–Ga118": 3.53, "N104–Ga118": 3.16, "Ga118–N133": 3.41, "N133–Ga149": 2.99}}, {"eV_higher": 0.56, "net_spin_moment_mu_B": 1, "new_bonds_angstrom": {"N33–Ga78": 2.05, "N73–Ga118": 2.06, "Ga78–Ga118": 2.45, "N103–Si286": 1.73, "N104–Si286": 1.74, "Ga108–Ga118": 2.67, "Ga109–Ga118": 2.64, "Ga118–Si286": 2.32, "N133–Si286": 1.75, "N133–H287": 1.02, "Al178–O217": 2.24}, "broken_bonds_angstrom": {"Ga58–N73": 2.79, "N103–Ga118": 3.04, "N104–Ga118": 2.99, "Ga118–N133": 3.39, "N133–Ga149": 2.96}}]}, "charge +4": {"r²SCAN": [{"eV_higher": 0.09, "net_spin_moment_mu_B": 0, "new_bonds_angstrom": {"N33–Ga78": 2.17, "Ga78–Ga118": 2.52, "N103–Si286": 1.73, "N104–Si286": 1.75, "Ga108–Ga118": 2.47, "Ga109–Ga118": 2.4, "Ga118–Si286": 2.29, "N133–Si286": 1.82, "N133–H287": 1.02, "Al178–O217": 2.28}, "broken_bonds_angstrom": {"N103–Ga118": 3.32, "N104–Ga118": 3.21, "Ga118–N133": 3.14, "N133–Ga149": 2.99}}, {"eV_higher": 0.17, "net_spin_moment_mu_B": 0, "new_bonds_angstrom": {"N73–Ga118": 2.2, "Ga78–Ga118": 2.41, "N103–Si286": 1.81, "N103–H287": 1.01, "N104–Si286": 1.77, "Ga108–Ga118": 2.51, "Ga109–Ga118": 2.61, "Ga118–Si286": 2.23, "N133–Si286": 1.74, "Al178–O217": 2.28}, "broken_bonds_angstrom": {"Ga58–N73": 2.78, "Ga88–N103": 3.06, "N103–Ga118": 2.96, "N104–Ga118": 2.97, "Ga118–N133": 3.45}}, {"eV_higher": 0.41, "net_spin_moment_mu_B": 0, "new_bonds_angstrom": {"N33–Ga78": 2.18, "N73–H287": 1.05, "N103–Si286": 1.78, "N104–Si286": 1.77, "Ga108–Ga118": 2.42, "Ga109–Ga118": 2.4, "Ga118–Si286": 2.3, "N133–Si286": 1.78}, "broken_bonds_angstrom": {"Ga58–N73": 2.56, "N103–Ga118": 3.21, "N104–Ga118": 3.18, "Ga118–N133": 3.22}}, {"eV_higher": 0.45, "net_spin_moment_mu_B": 0, "new_bonds_angstrom": {"N33–Ga78": 2.27, "N73–Ga118": 2.11, "Ga78–Ga118": 2.48, "N103–Si286": 1.74, "N104–Si286": 1.81, "N104–H287": 1.02, "Ga108–Ga118": 2.59, "Ga109–Ga118": 2.48, "Ga118–Si286": 2.23, "Ga119–H287": 1.92, "N133–Si286": 1.76}, "broken_bonds_angstrom": {"Ga58–N73": 2.77, "N103–Ga118": 3.06, "N104–Ga118": 2.92, "N104–Ga119": 2.74, "Ga118–N133": 3.43}}, {"eV_higher": 0.84, "net_spin_moment_mu_B": 0, "new_bonds_angstrom": {"N33–Ga78": 2.21, "N73–Si286": 1.79, "N103–Si286": 1.82, "Ga108–Si286": 2.44, "Ga118–H287": 1.83, "Al178–O217": 2.26, "Si286–H287": 1.55}, "broken_bonds_angstrom": {"Ga58–N73": 3.01, "N103–Ga115": 2.4}}, {"eV_higher": 0.95, "net_spin_moment_mu_B": 0, "new_bonds_angstrom": {"Ga77–Si286": 2.6, "Ga78–Si286": 2.47, "Ga88–Si286": 2.61, "N92–Si286": 1.73, "N103–Si286": 1.73, "Ga109–H287": 1.77, "Ga118–H287": 1.84}, "broken_bonds_angstrom": {"Ga77–N92": 2.47, "Ga88–N103": 2.41}}, {"eV_higher": 1.05, "net_spin_moment_mu_B": 0, "new_bonds_angstrom": {"N33–Ga78": 2.2, "N73–Si286": 1.79, "N104–Si286": 1.83, "Ga109–Si286": 2.45, "Ga118–H287": 1.84, "Si286–H287": 1.55}, "broken_bonds_angstrom": {"Ga58–N73": 2.99, "N104–Ga116": 2.45}}, {"eV_higher": 1.26, "net_spin_moment_mu_B": 0, "new_bonds_angstrom": {"N33–Ga78": 1.97, "N64–Si286": 1.86, "N73–Si286": 1.84, "Ga78–Si286": 2.38, "Ga108–H287": 1.89, "Ga109–Si286": 2.51, "Ga118–Si286": 2.58, "Al178–O217": 2.24, "Al226–O260": 2.16, "Si286–H287": 1.51}, "broken_bonds_angstrom": {"Ga49–N64": 2.83, "Ga58–N73": 3.07, "Al182–O239": 2.57}}, {"eV_higher": 1.36, "net_spin_moment_mu_B": 0, "new_bonds_angstrom": {"N33–Ga78": 1.97, "N63–Si286": 1.85, "N64–Si286": 1.85, "Ga78–Si286": 2.38, "Ga108–Si286": 2.54, "Ga109–Si286": 2.51, "Ga118–H287": 1.93, "Al226–O260": 2.14, "Si286–H287": 1.5}, "broken_bonds_angstrom": {"Ga48–N63": 3.11, "Ga49–N64": 2.82}}, {"eV_higher": 2.08, "net_spin_moment_mu_B": 0, "new_bonds_angstrom": {"N33–Ga78": 2.16, "N73–Si286": 1.77, "N103–H287": 1.02, "Ga108–Si286": 2.52, "Ga109–Si286": 2.74, "Ga118–Si286": 2.29, "Ga118–H287": 1.94}, "broken_bonds_angstrom": {"Ga58–N73": 3.21, "N103–Ga118": 2.88}}, {"eV_higher": 2.84, "net_spin_moment_mu_B": 0, "new_bonds_angstrom": {"Ga78–Si286": 2.28, "N103–H287": 1.01, "Ga108–Si286": 2.5, "Ga109–Si286": 2.47, "Ga118–Si286": 2.34}, "broken_bonds_angstrom": {"Ga88–N103": 3.01}}]}, "charge +3": {"HSE06": [{"eV_higher": 0.26, "net_spin_moment_mu_B": 1, "new_bonds_angstrom": {"N33–Ga78": 2.31, "Ga78–Ga118": 2.6, "N103–Si286": 1.73, "N104–Si286": 1.76, "Ga108–Ga118": 2.35, "Ga109–Ga118": 2.32, "Ga118–Si286": 2.23, "N133–Si286": 1.82, "N133–H287": 1.02}, "broken_bonds_angstrom": {"N103–Ga118": 3.28, "N104–Ga118": 3.22, "Ga118–N133": 2.99, "N133–Ga149": 2.96}}], "r²SCAN": [{"eV_higher": 0.28, "net_spin_moment_mu_B": 1, "new_bonds_angstrom": {"Ga78–Ga118": 2.34, "N103–Si286": 1.74, "N104–Si286": 1.76, "Ga108–Ga118": 2.41, "Ga109–Ga118": 2.35, "Ga118–Si286": 2.22, "N133–Si286": 1.82, "N133–H287": 1.02}, "broken_bonds_angstrom": {"N103–Ga118": 3.24, "N104–Ga118": 3.15, "Ga118–N133": 3.1, "N133–Ga149": 2.94}}, {"eV_higher": 0.32, "net_spin_moment_mu_B": 1, "new_bonds_angstrom": {"Ga78–Ga118": 2.56, "N103–Si286": 1.74, "N104–Si286": 1.76, "Ga108–Ga118": 2.33, "Ga109–Ga118": 2.3, "Ga118–Si286": 2.22, "N133–Si286": 1.83, "N133–H287": 1.02, "Al178–O217": 2.29}, "broken_bonds_angstrom": {"N103–Ga118": 3.27, "N104–Ga118": 3.22, "Ga118–N133": 2.98, "N133–Ga149": 2.95}}, {"eV_higher": 0.65, "net_spin_moment_mu_B": 1, "new_bonds_angstrom": {"N13–Ga58": 2.08, "N33–Ga78": 2.35, "N44–Ga89": 2.19, "N73–Ga118": 2.19, "Ga78–Ga118": 2.47, "N103–Si286": 1.79, "N104–Si286": 1.8, "N104–H287": 1.01, "Ga108–Ga118": 2.41, "Ga109–Ga118": 2.39, "Ga118–Si286": 2.22, "N133–Si286": 1.75, "Al192–O263": 1.91, "Al226–O260": 1.8}, "broken_bonds_angstrom": {"N13–Al226": 3.08, "Ga58–N73": 3.11, "Ga89–N104": 3.11, "N103–Ga118": 3.02, "N104–Ga118": 3.02, "Ga118–N133": 3.44, "Al173–O263": 2.62, "Al182–O239": 2.6, "Al192–O260": 2.4}}, {"eV_higher": 1.19, "net_spin_moment_mu_B": 1, "new_bonds_angstrom": {"Ga78–Si286": 2.35, "N103–Si286": 1.79, "Ga108–Si286": 2.31, "Ga118–H287": 1.88, "Si286–H287": 1.55}, "broken_bonds_angstrom": {"N103–Ga115": 2.7}}, {"eV_higher": 1.29, "net_spin_moment_mu_B": 1, "new_bonds_angstrom": {"Ga78–Si286": 2.35, "N104–Si286": 1.8, "Ga109–Si286": 2.32, "Ga118–H287": 1.89, "Si286–H287": 1.54}, "broken_bonds_angstrom": {"N104–Ga116": 2.82}}, {"eV_higher": 1.49, "net_spin_moment_mu_B": 1, "new_bonds_angstrom": {"N33–Ga78": 2.12, "N63–Si286": 1.82, "Ga108–Si286": 2.3, "Ga109–Si286": 2.46, "Ga118–H287": 1.89, "Si286–H287": 1.49}, "broken_bonds_angstrom": {"Ga48–N63": 3.1}}, {"eV_higher": 1.56, "net_spin_moment_mu_B": 1, "new_bonds_angstrom": {"N33–Ga78": 2.13, "N73–Si286": 1.81, "Ga108–Si286": 2.4, "Ga118–H287": 1.87, "Si286–H287": 1.51}, "broken_bonds_angstrom": {"Ga58–N73": 3.17}}, {"eV_higher": 1.92, "net_spin_moment_mu_B": 1, "new_bonds_angstrom": {"Ga78–Si286": 2.3, "N103–H287": 1.01, "Ga108–Si286": 2.44, "Ga109–Si286": 2.38, "Ga118–Si286": 2.32}, "broken_bonds_angstrom": {"Ga88–N103": 2.98}}, {"eV_higher": 2.15, "net_spin_moment_mu_B": 1, "new_bonds_angstrom": {"Ga78–Si286": 2.37, "N103–H287": 1.03, "Ga108–Si286": 2.41, "Ga109–Si286": 2.39, "Ga118–Si286": 2.28, "Ga118–H287": 1.92}, "broken_bonds_angstrom": {"N103–Ga118": 2.68}}, {"eV_higher": 2.23, "net_spin_moment_mu_B": 1, "new_bonds_angstrom": {"Ga78–Si286": 2.37, "N103–H287": 1.02, "Ga106–H287": 1.92, "Ga108–Si286": 2.36, "Ga109–Si286": 2.36, "Ga118–Si286": 2.35}, "broken_bonds_angstrom": {"N103–Ga106": 2.75}}, {"eV_higher": 2.27, "net_spin_moment_mu_B": 1, "new_bonds_angstrom": {"Ga78–Si286": 2.35, "Ga109–Si286": 2.33, "Ga118–H287": 1.89, "Si286–H287": 1.51}}]}, "charge +2": {"HSE06": [{"eV_higher": 0.0, "net_spin_moment_mu_B": 0, "new_bonds_angstrom": {"Ga78–Ga118": 2.25, "N103–Si286": 1.81, "N103–H287": 1.01, "N104–Si286": 1.77, "Ga108–Ga118": 2.39, "Ga109–Ga118": 2.36, "Ga118–Si286": 2.2, "N133–Si286": 1.76}, "broken_bonds_angstrom": {"Ga88–N103": 3.06, "N103–Ga118": 3.08, "N104–Ga118": 3.06, "Ga118–N133": 3.32}}], "r²SCAN": [{"eV_higher": 0.03, "net_spin_moment_mu_B": 0, "new_bonds_angstrom": {"Ga78–Ga118": 2.31, "N103–Si286": 1.77, "N104–Si286": 1.76, "Ga108–Ga118": 2.37, "Ga109–Ga118": 2.35, "Ga118–Si286": 2.2, "N133–Si286": 1.83, "N133–H287": 1.01}, "broken_bonds_angstrom": {"N103–Ga118": 3.12, "N104–Ga118": 3.1, "Ga118–N133": 3.33, "N133–Ga138": 2.97}}, {"eV_higher": 0.21, "net_spin_moment_mu_B": 2, "new_bonds_angstrom": {"Ga78–Ga118": 2.32, "N100–H287": 1.02, "N103–Si286": 1.8, "N104–Si286": 1.79, "Ga108–Ga118": 2.3, "Ga109–Ga118": 2.32, "Ga118–Si286": 2.2, "N133–Si286": 1.79}, "broken_bonds_angstrom": {"N103–Ga118": 3.13, "N104–Ga118": 3.13, "Ga118–N133": 3.24}}, {"eV_higher": 0.31, "net_spin_moment_mu_B": 2, "new_bonds_angstrom": {"Ga78–Ga118": 2.33, "N103–Si286": 1.75, "N104–Si286": 1.77, "Ga108–Ga118": 2.3, "Ga109–Ga118": 2.28, "Ga118–Si286": 2.19, "N133–Si286": 1.83, "N133–H287": 1.02, "Ga149–H287": 1.95}, "broken_bonds_angstrom": {"N103–Ga118": 3.23, "N104–Ga118": 3.19, "Ga118–N133": 3.05, "N133–Ga149": 2.91}}, {"eV_higher": 0.51, "net_spin_moment_mu_B": 0, "new_bonds_angstrom": {"Ga78–Ga118": 2.3, "N103–Si286": 1.76, "N104–Si286": 1.75, "Ga108–Ga118": 2.33, "Ga109–Ga118": 2.25, "Ga118–Si286": 2.2, "N133–Si286": 1.83, "N133–H287": 1.02, "Al178–O217": 2.27}, "broken_bonds_angstrom": {"N103–Ga118": 3.24, "N104–Ga118": 3.21, "Ga118–N133": 3.04, "N133–Ga149": 2.89}}, {"eV_higher": 0.56, "net_spin_moment_mu_B": 2, "new_bonds_angstrom": {"Ga78–Ga118": 2.32, "N103–Si286": 1.78, "N104–Si286": 1.84, "N104–H287": 1.03, "Ga108–Ga118": 2.31, "Ga109–Ga118": 2.32, "Ga116–H287": 1.85, "Ga118–Si286": 2.2, "N133–Si286": 1.79}, "broken_bonds_angstrom": {"N103–Ga118": 3.11, "N104–Ga116": 2.48, "N104–Ga118": 3.02, "Ga118–N133": 3.23}}, {"eV_higher": 0.71, "net_spin_moment_mu_B": 0, "new_bonds_angstrom": {"Ga78–Si286": 2.27, "N103–Si286": 1.87, "Ga108–Si286": 2.24, "Ga118–H287": 1.88, "Si286–H287": 1.54}, "broken_bonds_angstrom": {"N103–Ga115": 2.73}}, {"eV_higher": 0.98, "net_spin_moment_mu_B": 0, "new_bonds_angstrom": {"N33–Ga78": 2.3, "N73–Si286": 1.89, "Ga108–Si286": 2.34, "Ga109–H287": 1.8, "Ga118–Si286": 2.23, "Si286–H287": 1.49}, "broken_bonds_angstrom": {"Ga58–N73": 3.0}}, {"eV_higher": 1.04, "net_spin_moment_mu_B": 0, "new_bonds_angstrom": {"N33–Ga78": 2.3, "N73–Si286": 1.89, "Ga108–H287": 1.79, "Ga109–Si286": 2.34, "Ga118–Si286": 2.23, "Si286–H287": 1.49}, "broken_bonds_angstrom": {"Ga58–N73": 3.0}}, {"eV_higher": 1.15, "net_spin_moment_mu_B": 2, "new_bonds_angstrom": {"Ga78–Si286": 2.34, "Ga109–Si286": 2.33, "Ga118–H287": 1.92, "Si286–H287": 1.5}}, {"eV_higher": 1.2, "net_spin_moment_mu_B": 0, "new_bonds_angstrom": {"Ga78–Si286": 2.25, "N103–H287": 1.01, "Ga108–Si286": 2.4, "Ga109–Si286": 2.32, "Ga118–Si286": 2.24}, "broken_bonds_angstrom": {"Ga88–N103": 2.96}}, {"eV_higher": 1.25, "net_spin_moment_mu_B": 0, "new_bonds_angstrom": {"Ga78–Si286": 2.29, "N103–H287": 1.03, "Ga108–Si286": 2.4, "Ga109–Si286": 2.3, "Ga118–Si286": 2.25, "Ga118–H287": 1.92}, "broken_bonds_angstrom": {"N103–Ga118": 2.66}}, {"eV_higher": 1.43, "net_spin_moment_mu_B": 0, "new_bonds_angstrom": {"Ga78–H287": 1.87, "Ga109–Si286": 2.25, "Ga118–Si286": 2.25, "Si286–H287": 1.48}}]}, "charge +1": {"HSE06": [{"eV_higher": 0.21, "net_spin_moment_mu_B": 1, "new_bonds_angstrom": {"Ga78–Si286": 2.26, "Ga109–H287": 1.9, "Ga118–Si286": 2.26, "Si286–H287": 1.5}}], "r²SCAN": [{"eV_higher": 0.25, "net_spin_moment_mu_B": 1, "new_bonds_angstrom": {"Ga78–Si286": 2.26, "Ga109–H287": 1.88, "Ga118–Si286": 2.25, "Si286–H287": 1.5}}, {"eV_higher": 0.32, "net_spin_moment_mu_B": 1, "new_bonds_angstrom": {"Ga78–Si286": 2.25, "Ga108–Si286": 2.25, "Ga118–H287": 1.91, "Si286–H287": 1.5}}, {"eV_higher": 0.44, "net_spin_moment_mu_B": 1, "new_bonds_angstrom": {"Ga78–H287": 1.94, "Ga108–Si286": 2.26, "Ga109–H287": 1.94, "Ga118–Si286": 2.26, "Si286–H287": 1.48}}, {"eV_higher": 0.49, "net_spin_moment_mu_B": 1, "new_bonds_angstrom": {"Ga78–Si286": 2.24, "N103–H287": 1.01, "Ga108–Si286": 2.29, "Ga109–Si286": 2.27, "Ga118–Si286": 2.23}, "broken_bonds_angstrom": {"Ga88–N103": 2.91}}, {"eV_higher": 0.64, "net_spin_moment_mu_B": 1, "new_bonds_angstrom": {"Ga78–Ga118": 2.23, "N103–Si286": 1.77, "N104–Si286": 1.78, "Ga108–Ga118": 2.27, "Ga109–Ga118": 2.26, "Ga118–Si286": 2.17, "N133–Si286": 1.83, "N133–H287": 1.02, "Ga149–H287": 1.91}, "broken_bonds_angstrom": {"N103–Ga118": 3.18, "N104–Ga118": 3.16, "Ga118–N133": 3.11, "N133–Ga149": 2.83}}, {"eV_higher": 0.82, "net_spin_moment_mu_B": 1, "new_bonds_angstrom": {"Ga78–Ga118": 2.24, "N103–Si286": 1.78, "N104–Si286": 1.85, "N104–H287": 1.03, "Ga108–Ga118": 2.29, "Ga109–Ga118": 2.26, "Ga116–H287": 1.84, "Ga118–Si286": 2.18, "N133–Si286": 1.8}, "broken_bonds_angstrom": {"N103–Ga118": 3.13, "N104–Ga116": 2.46, "N104–Ga118": 3.04, "Ga118–N133": 3.22}}]}, "charge 0": {"HSE06": [{"eV_higher": 0.15, "net_spin_moment_mu_B": 0, "new_bonds_angstrom": {"Ga108–Si286": 2.22, "Ga109–H287": 1.81, "Ga118–Si286": 2.23, "Si286–H287": 1.48}}], "r²SCAN": [{"eV_higher": 0.17, "net_spin_moment_mu_B": 0, "new_bonds_angstrom": {"Ga108–Si286": 2.22, "Ga109–H287": 1.82, "Ga118–Si286": 2.22, "Si286–H287": 1.47}}, {"eV_higher": 0.24, "net_spin_moment_mu_B": 0, "new_bonds_angstrom": {"Ga78–H287": 1.79, "Ga108–Si286": 2.23, "Ga109–Si286": 2.25, "Ga118–Si286": 2.23, "Si286–H287": 1.48}}, {"eV_higher": 0.32, "net_spin_moment_mu_B": 0, "new_bonds_angstrom": {"Ga78–Si286": 2.23, "N92–H287": 1.03, "Ga108–Si286": 2.19, "Ga108–H287": 1.89, "Ga109–Si286": 2.25, "Ga118–Si286": 2.22}, "broken_bonds_angstrom": {"N92–Ga108": 2.68}}, {"eV_higher": 0.51, "net_spin_moment_mu_B": 0, "new_bonds_angstrom": {"Ga78–Si286": 2.23, "N94–H287": 1.03, "Ga108–Si286": 2.23, "Ga109–Si286": 2.19, "Ga118–Si286": 2.21}}, {"eV_higher": 0.54, "net_spin_moment_mu_B": 0, "new_bonds_angstrom": {"Ga78–Si286": 2.23, "N104–H287": 1.03, "Ga108–Si286": 2.23, "Ga109–Si286": 2.2, "Ga118–Si286": 2.2}}, {"eV_higher": 0.68, "net_spin_moment_mu_B": 0, "new_bonds_angstrom": {"Ga78–Ga118": 2.31, "N103–Si286": 1.79, "N104–Si286": 1.78, "Ga108–Ga118": 2.23, "Ga109–Ga118": 2.22, "Ga118–Ga138": 2.58, "Ga118–Si286": 2.16, "N133–Si286": 1.85, "N133–H287": 1.01}, "broken_bonds_angstrom": {"N103–Ga118": 3.15, "N104–Ga118": 3.18, "Ga118–N133": 3.27, "N133–Ga138": 2.93}}]}, "charge −1": {"HSE06": [{"eV_higher": 0.2, "net_spin_moment_mu_B": 1, "new_bonds_angstrom": {"Ga78–Si286": 2.25, "Ga108–Si286": 2.24, "Ga109–Si286": 2.24, "Ga118–Si286": 2.24}}], "r²SCAN": [{"eV_higher": 0.19, "net_spin_moment_mu_B": 1, "new_bonds_angstrom": {"Ga78–Si286": 2.24, "Ga108–Si286": 2.23, "Ga109–Si286": 2.23, "Ga118–Si286": 2.24}}]}}, "run_times": ["r²SCAN relaxation in our DFT code, 30 runs (285 to 286 atoms): 75 to 786 s each on 16 vCPUs (AMD EPYC, AMD EPYC 9755, AMD EPYC 9R45, Intel Xeon, Intel Xeon 6975P-C).", "search of the defect's forms with the learned potential PET-MAD, 6 runs (285 to 286 atoms): 177 to 578 s each on 16 vCPUs (AMD EPYC, Intel Xeon).", "r²SCAN single point with a search for lower states in our DFT code, 4 runs (285 to 286 atoms): 141 to 457 s each on 16 vCPUs (AMD EPYC, AMD EPYC 9755, Intel Xeon).", "r²SCAN rough single points on the proposed forms in our DFT code, 19 runs (285 to 286 atoms): 109 to 308 s each on 16 vCPUs (AMD EPYC, AMD EPYC 9755, Intel Xeon, Intel Xeon 6975P-C, Intel Xeon Platinum 8259CL).", "r²SCAN relaxation in our DFT code, 172 runs (285 to 286 atoms): 12 to 57 s each on one H100.", "relaxations with a learned potential, and not DFT, 34 runs (285 to 286 atoms): 4 to 22 s each on one shared H100.", "r²SCAN single point with a search for lower states in our DFT code, 29 runs (285 to 286 atoms): 13 to 37 s each on one H100.", "HSE06 relaxation in our DFT code, 4 runs (285 to 286 atoms): 310 to 690 s each on 16 vCPUs (AMD EPYC, Intel Xeon).", "HSE06 single point with a search for lower states in our DFT code, 4 runs (285 to 286 atoms): 611 to 1,440 s each on 32 vCPUs (AMD EPYC, Intel Xeon).", "HSE06 relaxation in our DFT code, 31 runs (285 to 286 atoms): 16 to 53 s each on one H100.", "HSE06 single point with a search for lower states in our DFT code, 19 runs (285 to 286 atoms): 40 to 141 s each on one H100.", "HISS single point with a search for lower states in our DFT code, 15 runs (285 to 286 atoms): 54 to 146 s each on one H100.", "HISS single point with a search for lower states in our DFT code (285 atoms): 607 s on 32 vCPUs (AMD EPYC).", "TASK single point with a search for lower states in our DFT code, 15 runs (285 to 286 atoms): 13 to 42 s each on one H100.", "TASK single point with a search for lower states in our DFT code (285 atoms): 132 s on 16 vCPUs (AMD EPYC).", "r²SCAN displacements of hydrogen in our DFT code (286 atoms): 348 s on 16 vCPUs (AMD EPYC 9755).", "HSE06 relaxation in our DFT code (286 atoms): 382 s on 32 vCPUs (AMD EPYC)."]}